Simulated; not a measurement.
{"material": "ScSi on AlGaSb₂(001)", "family": "semiconductors under one contact", "design": {"semiconductor": "AlGaSb2", "face": "(001)", "contact": "ScSi"}, "name": "ScSi on AlGaSb₂(001)", "semiconductor": "AlGaSb2", "semiconductor_face": "(001)", "contact": "ScSi", "contact_structure": "CrB type", "contact_space_group": "Cmcm", "spin": "none, so any magnetic order is left out", "terminating_element": null, "segregated_element": null, "method": "Periodic cells of alternating semiconductor and contact, each with two interfaces and its own orientation of the contact, which takes the strain. The learned potential PET-MAD chose each cell's endings and arrangement. Our DFT code then relaxed all but the semiconductor's middle in r²SCAN (with that build's own PAW datasets, at 480 eV). That build's own runs of the bulk crystals set its energies and levels against tables of the crystals' lattices, energies of formation and HSE06 band edges. Those tables and the comparison with measurements were made beforehand, with older builds of our DFT code. A barrier joins r²SCAN's Fermi level to the bulk's HSE06 band edges through the electrostatic potential in that middle, with spin–orbit coupling in the valence edge. It and the interface energy are means of the cell's two interfaces. The interface energy is against the bulk semiconductor and the strained contact, whose strain energy is the learned potential's, at the chemical potentials given, which are in the middle of any range that is left free, and against the pure element for any added atoms. That with no reservoir has each cell at the potentials that favour it least, of those that the two crystals allow with the difference between the two mixed elements held as given. A relaxation has settled once its forces are under 0.12 eV/Å and the next step promises under 0.03 eV, or once they are under 0.35 eV/Å and two steps have gained under 0.03 eV.", "check_against_measurements": {"summary": "The calculated electron barriers were compared with 84 published values, for cleanly laid metals and a few silicides on 16 semiconductors, and their difference between two semiconductors under one contact was 0.42 eV off (root mean square), or 0.38 eV without two partly finished cases. Diamond, SiC, GaN and ZnO were then set aside, as their barriers had been 0.6 to 1.2 eV off in separate checks of changing the contact, and on the other eleven it was 0.30 eV off, against 0.58 eV for predicting none, with barriers that were 0.16 eV too low on average, and nearly 0.4 eV on ZnS, ZnTe and CdTe. The difference between two contacts on one III–V crystal was worse than predicting none, and so was that between two nitrides or other such compounds on Si or Ge. On Ge, counting a later comparison, six of the seven contacts that were calculated under 0.35 eV measure 0.49 to 0.60. The ordered alloys, InAs, GaSb, AlSb, AlP, BP, BAs, BeTe, CdSe, the polar faces of CdS, compound contacts on any of these but Si and Ge, hole barriers, interface energies and the effect of changing the face are unchecked.", "properties": {"electron barrier": {"bar": "missed, with an error in a change of 0.42 eV, against a bar of 0.40 and 1.50 for predicting no change, once two partly finished cases are counted", "least_change_taken_as_resolved": "0.45 eV"}}, "failed": {"a barrier's change between two contacts on one III–V crystal": "an error in a change of 0.22 eV, against a bar of 0.40 and 0.17 for predicting no change", "a barrier's change between two nitrides or other such compounds on Si or Ge": "an error in a change of 0.36 eV, against a bar of 0.40 and 0.26 for predicting no change"}}, "notes": ["every interface is clean and at 0 K; the search lets the outer 3 to 4 Å of each crystal mix, which for a reactive metal can take up most or all of the contact, as that may be only 11 Å thick", "the search is short and can miss the lowest arrangement, and the barriers have no image lowering or band bending", "the k-mesh is shifted to leave out the zone's centre, so states at a band's very edge aren't sampled; a negative barrier means that the Fermi level lies in the band, and its size is rough", "VASP supplied the band edges' small steps from the k-mesh to the true extrema, and the spin–orbit shift", "the two mixed elements' chemical potentials differ as the energies of formation of AlSb and GaSb do, or as nearly as the contact allows", "AlGaSb₂ is an ordered crystal, which stands for the alloy with equal parts", "a parent compound's calculated gap is 0.2 to 0.4 eV too narrow, so this crystal's is probably narrower than the real alloy's"], "caution": "Some of these results are doubtful; see the notes after them.", "electron_barrier_eV": 0.41, "hole_barrier_eV": 0.44, "hse06_band_gap_eV": 0.85, "interface_energy_J_per_m2": 0.17, "interface_energy_with_no_reservoir_J_per_m2": 1.11, "values_are": "means over the cells", "cells_without_a_result": 0, "barrier_standard_error_eV": 0.18, "barrier_standard_error_is": "from the difference between a cell's two interfaces", "chemical_potentials_against_the_elements_eV": {"Al": -0.3, "Ga": -0.23, "Sb": -0.23, "Sc": -0.89, "Si": -0.89}, "cells": [{"contact_face": "(010)", "contact_strains_percent": [6.4, -2.3], "area_angstrom2": 76.0, "formula": "Al16Ga16Sb38Sc31Si20", "electron_barrier_eV": 0.27, "hole_barrier_eV": 0.58, "interface_energy_J_per_m2": -0.14, "rough_electron_barriers_at_the_semiconductors_upper_and_lower_faces_from_the_field_in_its_middle_eV": [0.58, -0.03], "depth_of_the_deepest_atom_whose_bonding_differs_from_the_bulks_angstrom": 4.6, "k_mesh": [4, 4, 1], "largest_force_eV_per_angstrom": 0.059, "relaxation_settled": true, "thickest_mixed_layer_angstrom": 3.3, "contact_atoms": 51, "contact_atoms_over_3.6_angstrom_from_the_semiconductors": 30, "structure_from_the_learned_potential": {"lattice_angstrom": [[8.716, 0.0, 0.0], [0.0, 8.716, 0.0], [-2.942, 1.395, 39.201]], "species": ["Si", "Si", "Si", "Si", "Si", "Sc", "Sc", "Sc", "Sc", "Sc", "Sc", "Sc", "Sc", "Sc", "Sc", "Sb", "Sb", "Sb", "Sb", "Sb", "Al", "Al", "Al", "Al", "Sc", "Sb", "Sb", "Sb", "Sb", "Ga", "Ga", "Ga", "Ga", "Sb", "Sb", "Sb", "Sb", "Al", "Al", "Al", "Al", "Sb", "Sb", "Sb", "Sb", "Ga", "Ga", "Ga", "Ga", "Sb", "Sb", "Sb", "Sb", "Al", "Al", "Al", "Al", "Sb", "Sb", "Sb", "Sb", "Ga", "Ga", "Ga", "Ga", "Sb", "Sb", "Sb", "Sb", "Al", "Al", "Al", "Al", "Sb", "Sb", "Sb", "Sb", "Ga", "Ga", "Ga", "Ga", "Sb", "Sb", "Sb", "Sb", "Sb", "Sc", "Sc", "Sc", "Sc", "Sc", "Sc", "Sc", "Sc", "Sc", "Sc", "Si", "Si", "Si", "Si", "Si", "Si", "Si", "Si", "Si", "Si", "Sc", "Sc", "Sc", "Sc", "Sc", "Sc", "Sc", "Sc", "Sc", "Sc", "Si", "Si", "Si", "Si", "Si"], "cartesian_positions_angstrom": [[4.267, 0.163, -16.388], [2.52, 3.645, -16.375], [6.0, 5.41, -16.367], [7.76, 1.893, -16.342], [0.753, 7.151, -16.334], [5.161, 2.78, -15.858], [3.364, 6.269, -15.857], [8.612, 4.523, -15.799], [1.656, 1.039, -15.782], [6.869, 8.008, -15.73], [4.261, 0.166, -13.663], [6.019, 5.376, -13.62], [2.497, 3.665, -13.594], [7.752, 1.849, -13.569], [0.719, 7.148, -13.557], [5.092, 2.746, -12.978], [3.408, 6.313, -12.98], [8.613, 4.488, -12.84], [1.676, 1.016, -12.767], [6.788, 7.993, -12.537], [6.625, 3.405, -10.886], [2.121, 5.361, -10.857], [2.258, 2.682, -10.685], [6.394, 5.979, -10.617], [6.562, 0.076, -9.6], [0.057, 6.478, -9.37], [8.664, 2.276, -9.352], [4.485, 2.229, -9.274], [4.182, 6.557, -9.221], [0.07, -0.013, -7.747], [-0.021, 4.381, -7.668], [4.306, 0.036, -7.672], [4.386, 4.389, -7.658], [6.537, 8.716, -6.152], [6.537, 4.358, -6.152], [2.179, 0.0, -6.152], [2.179, 4.358, -6.152], [6.537, 6.537, -4.608], [6.537, 2.179, -4.608], [2.179, 6.537, -4.608], [2.179, 2.179, -4.608], [8.716, 6.537, -3.064], [0.0, 2.179, -3.064], [4.358, 6.537, -3.064], [4.358, 2.179, -3.064], [0.0, 0.0, -1.532], [0.0, 4.358, -1.532], [4.358, 0.0, -1.532], [4.358, 4.358, -1.532], [6.537, 8.716, 0.0], [6.537, 4.358, 0.0], [2.179, 0.0, 0.0], [2.179, 4.358, 0.0], [6.537, 6.537, 1.544], [6.537, 2.179, 1.544], [2.179, 6.537, 1.544], [2.179, 2.179, 1.544], [8.716, 6.537, 3.088], [0.0, 2.179, 3.088], [4.358, 6.537, 3.088], [4.358, 2.179, 3.088], [0.0, 0.0, 4.62], [0.0, 4.358, 4.62], [4.358, 0.0, 4.62], [4.358, 4.358, 4.62], [6.537, 8.716, 6.152], [6.537, 4.358, 6.152], [2.179, 0.0, 6.152], [2.179, 4.358, 6.152], [6.626, 6.516, 7.734], [6.434, 2.201, 7.696], [2.282, 6.566, 7.681], [2.091, 2.148, 7.665], [4.233, 2.054, 9.205], [8.622, 2.293, 9.236], [4.436, 6.427, 9.281], [0.15, 6.628, 9.272], [3.535, 4.229, 10.578], [0.901, 4.412, 10.594], [8.695, 0.16, 10.795], [4.237, 8.568, 10.859], [6.542, 8.526, 12.534], [1.392, 1.517, 12.798], [4.854, 3.312, 12.824], [8.235, 5.044, 12.847], [3.003, 6.842, 12.892], [2.192, 4.185, 13.4], [5.64, 5.953, 13.54], [7.451, 2.396, 13.545], [3.984, 0.694, 13.582], [0.409, 7.666, 13.59], [6.555, 8.539, 15.708], [1.303, 1.541, 15.757], [4.802, 3.316, 15.767], [8.297, 5.038, 15.774], [3.071, 6.803, 15.789], [2.192, 4.17, 16.288], [7.413, 2.426, 16.303], [5.69, 5.932, 16.31], [3.945, 0.696, 16.33], [0.438, 7.661, 16.329], [2.187, 8.54, 17.895], [5.682, 1.558, 17.881], [3.932, 5.047, 17.884], [0.458, 3.299, 17.874], [7.413, 6.798, 17.884], [3.071, 2.434, 18.506], [6.553, 4.176, 18.504], [4.806, 7.666, 18.512], [1.316, 5.915, 18.499], [8.286, 0.691, 18.504], [2.188, 8.537, 20.644], [5.679, 1.558, 20.652], [3.943, 5.045, 20.65], [0.455, 3.298, 20.635], [7.404, 6.794, 20.65], [3.084, 2.42, 21.265], [6.557, 4.168, 21.27], [4.797, 7.677, 21.282], [1.316, 5.92, 21.245], [8.281, 0.696, 21.26]]}, "structure_relaxed_in_r2scan": {"lattice_angstrom": [[8.716, 0.0, 0.0], [0.0, 8.716, 0.0], [-2.926, 1.389, 39.255]], "species": ["Si", "Si", "Si", "Si", "Si", "Sc", "Sc", "Sc", "Sc", "Sc", "Sc", "Sc", "Sc", "Sc", "Sc", "Sb", "Sb", "Sb", "Sb", "Sb", "Al", "Al", "Al", "Al", "Sc", "Sb", "Sb", "Sb", "Sb", "Ga", "Ga", "Ga", "Ga", "Sb", "Sb", "Sb", "Sb", "Al", "Al", "Al", "Al", "Sb", "Sb", "Sb", "Sb", "Ga", "Ga", "Ga", "Ga", "Sb", "Sb", "Sb", "Sb", "Al", "Al", "Al", "Al", "Sb", "Sb", "Sb", "Sb", "Ga", "Ga", "Ga", "Ga", "Sb", "Sb", "Sb", "Sb", "Al", "Al", "Al", "Al", "Sb", "Sb", "Sb", "Sb", "Ga", "Ga", "Ga", "Ga", "Sb", "Sb", "Sb", "Sb", "Sb", "Sc", "Sc", "Sc", "Sc", "Sc", "Sc", "Sc", "Sc", "Sc", "Sc", "Si", "Si", "Si", "Si", "Si", "Si", "Si", "Si", "Si", "Si", "Sc", "Sc", "Sc", "Sc", "Sc", "Sc", "Sc", "Sc", "Sc", "Sc", "Si", "Si", "Si", "Si", "Si"], "cartesian_positions_angstrom": [[4.26, 0.159, -16.413], [2.516, 3.648, -16.396], [5.992, 5.403, -16.391], [7.764, 1.898, -16.376], [0.751, 7.157, -16.366], [5.156, 2.777, -15.873], [3.355, 6.261, -15.873], [8.615, 4.531, -15.827], [1.65, 1.045, -15.805], [6.87, 8.01, -15.756], [4.236, 0.161, -13.707], [5.998, 5.366, -13.669], [2.513, 3.661, -13.643], [7.762, 1.873, -13.632], [0.743, 7.16, -13.609], [5.098, 2.741, -12.977], [3.416, 6.302, -12.956], [8.618, 4.506, -12.863], [1.659, 1.019, -12.77], [6.796, 7.994, -12.595], [6.691, 3.43, -10.959], [2.056, 5.333, -10.91], [2.305, 2.674, -10.724], [6.418, 6.001, -10.662], [6.669, 0.126, -9.714], [0.058, 6.454, -9.34], [8.701, 2.29, -9.349], [4.503, 2.212, -9.249], [4.188, 6.54, -9.241], [0.05, -0.022, -7.731], [-0.021, 4.368, -7.656], [4.322, 0.01, -7.682], [4.385, 4.388, -7.664], [6.537, 8.716, -6.152], [6.537, 4.358, -6.152], [2.179, 0.0, -6.152], [2.179, 4.358, -6.152], [6.537, 6.537, -4.608], [6.537, 2.179, -4.608], [2.179, 6.537, -4.608], [2.179, 2.179, -4.608], [8.716, 6.537, -3.064], [0.0, 2.179, -3.064], [4.358, 6.537, -3.064], [4.358, 2.179, -3.064], [0.0, 0.0, -1.532], [0.0, 4.358, -1.532], [4.358, 0.0, -1.532], [4.358, 4.358, -1.532], [6.537, 8.716, 0.0], [6.537, 4.358, 0.0], [2.179, 0.0, 0.0], [2.179, 4.358, 0.0], [6.537, 6.537, 1.544], [6.537, 2.179, 1.544], [2.179, 6.537, 1.544], [2.179, 2.179, 1.544], [8.716, 6.537, 3.088], [0.0, 2.179, 3.088], [4.358, 6.537, 3.088], [4.358, 2.179, 3.088], [0.0, 0.0, 4.62], [0.0, 4.358, 4.62], [4.358, 0.0, 4.62], [4.358, 4.358, 4.62], [6.537, 8.716, 6.152], [6.537, 4.358, 6.152], [2.179, 0.0, 6.152], [2.179, 4.358, 6.152], [6.61, 6.522, 7.752], [6.435, 2.204, 7.688], [2.277, 6.574, 7.694], [2.095, 2.148, 7.664], [4.243, 2.092, 9.182], [8.622, 2.314, 9.218], [4.419, 6.466, 9.297], [0.14, 6.632, 9.293], [3.541, 4.256, 10.618], [0.917, 4.408, 10.632], [8.624, 0.193, 10.804], [4.209, 8.635, 10.887], [6.549, 8.493, 12.59], [1.37, 1.481, 12.774], [4.849, 3.29, 12.809], [8.239, 5.014, 12.842], [3.022, 6.794, 12.913], [2.189, 4.152, 13.436], [5.66, 5.916, 13.593], [7.432, 2.384, 13.588], [3.958, 0.69, 13.58], [0.438, 7.603, 13.624], [6.569, 8.531, 15.705], [1.297, 1.522, 15.756], [4.803, 3.307, 15.767], [8.301, 5.017, 15.779], [3.076, 6.778, 15.805], [2.192, 4.145, 16.29], [7.422, 2.412, 16.319], [5.686, 5.917, 16.329], [3.938, 0.683, 16.332], [0.445, 7.641, 16.347], [2.19, 8.525, 17.918], [5.684, 1.546, 17.918], [3.934, 5.034, 17.906], [0.463, 3.282, 17.897], [7.416, 6.784, 17.921], [3.072, 2.417, 18.507], [6.556, 4.163, 18.51], [4.812, 7.658, 18.519], [1.312, 5.898, 18.509], [8.292, 0.677, 18.505], [2.196, 8.524, 20.678], [5.688, 1.556, 20.677], [3.947, 5.038, 20.682], [0.461, 3.296, 20.668], [7.421, 6.79, 20.678], [3.078, 2.411, 21.271], [6.556, 4.166, 21.284], [4.813, 7.669, 21.293], [1.328, 5.91, 21.256], [8.293, 0.692, 21.261]]}}, {"contact_face": "(021)", "contact_strains_percent": [3.0, 0.1], "area_angstrom2": 76.0, "formula": "Al16Ga16Sb38Sc30Si24", "electron_barrier_eV": 0.55, "hole_barrier_eV": 0.3, "interface_energy_J_per_m2": 0.48, "rough_electron_barriers_at_the_semiconductors_upper_and_lower_faces_from_the_field_in_its_middle_eV": [0.74, 0.36], "k_mesh": [4, 4, 1], "largest_force_eV_per_angstrom": 0.038, "relaxation_settled": true, "thickest_mixed_layer_angstrom": 0.0, "contact_atoms": 54, "contact_atoms_over_3.6_angstrom_from_the_semiconductors": 37, "structure_from_the_learned_potential": {"lattice_angstrom": [[8.716, 0.0, 0.0], [0.0, 8.716, 0.0], [3.258, -2.722, 40.817]], "species": ["Sc", "Sc", "Sc", "Sc", "Sc", "Sc", "Si", "Si", "Si", "Si", "Si", "Si", "Sc", "Sc", "Sc", "Sc", "Sc", "Sc", "Sb", "Sb", "Sb", "Sb", "Al", "Al", "Al", "Al", "Sb", "Sb", "Sb", "Sb", "Ga", "Ga", "Ga", "Ga", "Sb", "Sb", "Sb", "Sb", "Al", "Al", "Al", "Al", "Sb", "Sb", "Sb", "Sb", "Ga", "Ga", "Ga", "Ga", "Sb", "Sb", "Sb", "Sb", "Al", "Al", "Al", "Al", "Sb", "Sb", "Sb", "Sb", "Ga", "Ga", "Ga", "Ga", "Sb", "Sb", "Sb", "Sb", "Al", "Al", "Al", "Al", "Sb", "Sb", "Sb", "Sb", "Ga", "Ga", "Ga", "Ga", "Sb", "Sb", "Sb", "Sb", "Sb", "Sb", "Sc", "Sc", "Sc", "Sc", "Sc", "Sc", "Si", "Si", "Si", "Si", "Si", "Si", "Sc", "Sc", "Sc", "Sc", "Sc", "Sc", "Si", "Si", "Si", "Si", "Si", "Si", "Sc", "Sc", "Sc", "Sc", "Sc", "Sc", "Si", "Si", "Si", "Si", "Si", "Si"], "cartesian_positions_angstrom": [[1.107, 0.446, -17.192], [4.027, 6.257, -17.18], [6.93, 3.35, -17.174], [1.673, 3.903, -16.995], [7.503, 6.802, -16.989], [4.572, 1.019, -16.986], [7.131, 0.635, -15.954], [4.236, 3.563, -15.853], [1.336, 6.445, -15.845], [2.998, 8.165, -15.442], [5.928, 5.264, -15.406], [0.058, 2.287, -15.277], [5.474, 7.781, -14.328], [8.444, 4.798, -14.284], [2.582, 2.026, -14.275], [0.283, 8.373, -14.165], [6.122, 2.414, -14.14], [3.311, 5.482, -14.087], [2.796, 8.424, -12.476], [6.046, 4.69, -12.401], [1.682, 4.091, -12.217], [6.985, 0.255, -12.165], [2.208, 6.354, -10.801], [2.209, 1.908, -10.759], [6.505, 6.735, -10.738], [6.523, 2.47, -10.74], [0.011, 6.535, -9.27], [4.36, 2.183, -9.218], [0.006, 2.169, -9.23], [4.342, 6.545, -9.199], [-0.013, -0.012, -7.699], [0.021, 4.359, -7.704], [4.353, 0.01, -7.676], [4.353, 4.358, -7.678], [6.537, 8.716, -6.152], [6.537, 4.358, -6.152], [2.179, 0.0, -6.152], [2.179, 4.358, -6.152], [6.537, 6.537, -4.608], [6.537, 2.179, -4.608], [2.179, 6.537, -4.608], [2.179, 2.179, -4.608], [8.716, 6.537, -3.064], [0.0, 2.179, -3.064], [4.358, 6.537, -3.064], [4.358, 2.179, -3.064], [0.0, 0.0, -1.532], [0.0, 4.358, -1.532], [4.358, 0.0, -1.532], [4.358, 4.358, -1.532], [6.537, 8.716, 0.0], [6.537, 4.358, 0.0], [2.179, 0.0, 0.0], [2.179, 4.358, 0.0], [6.537, 6.537, 1.544], [6.537, 2.179, 1.544], [2.179, 6.537, 1.544], [2.179, 2.179, 1.544], [8.716, 6.537, 3.088], [0.0, 2.179, 3.088], [4.358, 6.537, 3.088], [4.358, 2.179, 3.088], [0.0, 0.0, 4.62], [0.0, 4.358, 4.62], [4.358, 0.0, 4.62], [4.358, 4.358, 4.62], [6.537, 8.716, 6.152], [6.537, 4.358, 6.152], [2.179, 0.0, 6.152], [2.179, 4.358, 6.152], [6.57, 6.539, 7.736], [6.5, 2.176, 7.728], [2.186, 6.538, 7.665], [2.184, 2.179, 7.67], [8.714, 2.0, 9.209], [4.354, 6.678, 9.229], [0.048, 6.442, 9.285], [4.318, 2.312, 9.298], [0.938, 4.161, 10.372], [3.392, 4.57, 10.476], [3.403, 0.124, 10.486], [0.908, 8.593, 10.602], [6.926, 6.171, 12.848], [1.053, 3.341, 12.968], [4.149, 0.283, 13.026], [0.208, 8.134, 13.234], [3.212, 5.164, 13.254], [6.058, 2.297, 13.46], [0.318, 5.403, 14.95], [3.234, 2.459, 14.95], [2.641, 7.625, 14.968], [5.588, 4.793, 14.971], [6.244, 8.181, 14.981], [8.521, 1.804, 14.987], [5.798, 2.053, 16.149], [2.868, 4.967, 16.206], [8.704, 7.857, 16.264], [7.486, 3.74, 16.684], [1.688, 0.831, 16.69], [4.563, 6.651, 16.697], [4.223, 0.477, 17.804], [1.316, 3.38, 17.81], [7.118, 6.284, 17.83], [4.765, 3.94, 17.98], [7.685, 1.033, 17.997], [1.874, 6.842, 18.008], [4.432, 6.497, 19.102], [7.328, 3.591, 19.093], [1.53, 0.692, 19.099], [6.096, 8.171, 19.616], [0.284, 5.254, 19.616], [3.2, 2.353, 19.612], [2.847, 4.9, 20.723], [5.753, 2.007, 20.722], [8.647, 7.818, 20.722], [0.495, 2.56, 20.902], [3.404, 8.375, 20.888], [6.305, 5.465, 20.91], [5.95, 8.029, 22.012], [0.147, 5.118, 22.009], [3.056, 2.203, 22.008], [7.624, 0.976, 22.537], [1.816, 6.791, 22.492], [4.722, 3.872, 22.539]]}, "structure_relaxed_in_r2scan": {"lattice_angstrom": [[8.716, 0.0, 0.0], [0.0, 8.716, 0.0], [3.265, -2.718, 40.841]], "species": ["Sc", "Sc", "Sc", "Sc", "Sc", "Sc", "Si", "Si", "Si", "Si", "Si", "Si", "Sc", "Sc", "Sc", "Sc", "Sc", "Sc", "Sb", "Sb", "Sb", "Sb", "Al", "Al", "Al", "Al", "Sb", "Sb", "Sb", "Sb", "Ga", "Ga", "Ga", "Ga", "Sb", "Sb", "Sb", "Sb", "Al", "Al", "Al", "Al", "Sb", "Sb", "Sb", "Sb", "Ga", "Ga", "Ga", "Ga", "Sb", "Sb", "Sb", "Sb", "Al", "Al", "Al", "Al", "Sb", "Sb", "Sb", "Sb", "Ga", "Ga", "Ga", "Ga", "Sb", "Sb", "Sb", "Sb", "Al", "Al", "Al", "Al", "Sb", "Sb", "Sb", "Sb", "Ga", "Ga", "Ga", "Ga", "Sb", "Sb", "Sb", "Sb", "Sb", "Sb", "Sc", "Sc", "Sc", "Sc", "Sc", "Sc", "Si", "Si", "Si", "Si", "Si", "Si", "Sc", "Sc", "Sc", "Sc", "Sc", "Sc", "Si", "Si", "Si", "Si", "Si", "Si", "Sc", "Sc", "Sc", "Sc", "Sc", "Sc", "Si", "Si", "Si", "Si", "Si", "Si"], "cartesian_positions_angstrom": [[1.101, 0.442, -17.196], [4.017, 6.263, -17.162], [6.922, 3.357, -17.155], [1.67, 3.902, -17.02], [7.514, 6.819, -17.0], [4.585, 1.042, -17.0], [7.14, 0.646, -15.973], [4.239, 3.562, -15.843], [1.325, 6.445, -15.834], [2.992, 8.188, -15.463], [5.938, 5.298, -15.405], [0.07, 2.297, -15.287], [5.461, 7.824, -14.362], [8.445, 4.8, -14.292], [2.586, 2.032, -14.286], [0.268, 8.412, -14.168], [6.162, 2.386, -14.145], [3.34, 5.516, -14.09], [2.798, 8.403, -12.502], [6.048, 4.674, -12.435], [1.69, 4.122, -12.225], [6.979, 0.205, -12.15], [2.198, 6.366, -10.792], [2.197, 1.929, -10.789], [6.501, 6.707, -10.741], [6.522, 2.43, -10.763], [0.005, 6.53, -9.254], [4.353, 2.173, -9.229], [0.006, 2.17, -9.233], [4.338, 6.533, -9.191], [-0.015, -0.008, -7.694], [0.024, 4.353, -7.695], [4.353, 0.004, -7.674], [4.354, 4.345, -7.674], [6.537, 8.716, -6.152], [6.537, 4.358, -6.152], [2.179, 0.0, -6.152], [2.179, 4.358, -6.152], [6.537, 6.537, -4.608], [6.537, 2.179, -4.608], [2.179, 6.537, -4.608], [2.179, 2.179, -4.608], [8.716, 6.537, -3.064], [0.0, 2.179, -3.064], [4.358, 6.537, -3.064], [4.358, 2.179, -3.064], [0.0, 0.0, -1.532], [0.0, 4.358, -1.532], [4.358, 0.0, -1.532], [4.358, 4.358, -1.532], [6.537, 8.716, 0.0], [6.537, 4.358, 0.0], [2.179, 0.0, 0.0], [2.179, 4.358, 0.0], [6.537, 6.537, 1.544], [6.537, 2.179, 1.544], [2.179, 6.537, 1.544], [2.179, 2.179, 1.544], [8.716, 6.537, 3.088], [0.0, 2.179, 3.088], [4.358, 6.537, 3.088], [4.358, 2.179, 3.088], [0.0, 0.0, 4.62], [0.0, 4.358, 4.62], [4.358, 0.0, 4.62], [4.358, 4.358, 4.62], [6.537, 8.716, 6.152], [6.537, 4.358, 6.152], [2.179, 0.0, 6.152], [2.179, 4.358, 6.152], [6.571, 6.542, 7.725], [6.513, 2.175, 7.721], [2.186, 6.537, 7.679], [2.182, 2.18, 7.681], [8.71, 2.021, 9.239], [4.372, 6.666, 9.25], [0.03, 6.466, 9.293], [4.34, 2.3, 9.3], [0.924, 4.2, 10.391], [3.375, 4.539, 10.44], [3.411, 0.114, 10.48], [0.928, 8.615, 10.602], [6.965, 6.213, 12.868], [1.048, 3.361, 12.976], [4.153, 0.278, 13.018], [0.225, 8.134, 13.264], [3.191, 5.182, 13.292], [6.052, 2.284, 13.448], [0.327, 5.389, 14.977], [3.222, 2.439, 14.96], [2.644, 7.616, 14.997], [5.597, 4.777, 14.978], [6.211, 8.182, 15.007], [8.505, 1.812, 14.999], [5.777, 2.039, 16.162], [2.859, 4.937, 16.23], [8.686, 7.847, 16.287], [7.481, 3.737, 16.678], [1.686, 0.834, 16.687], [4.566, 6.641, 16.695], [4.218, 0.472, 17.836], [1.302, 3.369, 17.828], [7.107, 6.272, 17.837], [4.777, 3.952, 17.969], [7.701, 1.047, 17.99], [1.879, 6.846, 18.005], [4.435, 6.496, 19.111], [7.323, 3.585, 19.108], [1.529, 0.691, 19.108], [6.099, 8.174, 19.631], [0.282, 5.254, 19.629], [3.198, 2.356, 19.633], [2.838, 4.889, 20.761], [5.742, 2.002, 20.756], [8.638, 7.814, 20.765], [0.505, 2.574, 20.88], [3.417, 8.389, 20.872], [6.32, 5.477, 20.89], [5.957, 8.035, 22.019], [0.152, 5.124, 22.024], [3.06, 2.206, 22.021], [7.636, 0.992, 22.563], [1.83, 6.808, 22.494], [4.725, 3.88, 22.563]]}}], "notes_on_the_results": {"notes": ["in cells 1 and 2 the two interfaces together are rich in the semiconductor's anions, as the search could choose among a face's endings and add atoms; a real contact with fewer to draw on could have another barrier", "at electron barriers under 0.15 eV the Fermi level is inside r²SCAN's own conduction band, whose electrons may hold the barrier up", "in 1 of its 2 cells the two crystals have mixed, so the interface isn't abrupt: the barrier there is that of the mixed layer found, and not of the contact's own crystal and face, and the interface energy includes the heat of that reaction, as far as this thin cell and short search let it go", "the search could add or remove atoms at the chemical potentials given, as if from a reservoir, and the interface energy includes what that gained; had the two crystals been their only source, with pure elements left over or the alloy's proportions shifted, the same cells would give 1.11 J/m², or less if those elements reacted in turn", "along (001) this ordered alloy is a stack of pure planes, and the search tried only three of each face's four endings, so which parent compound's layer meets the contact, and a surplus of up to a plane, may come from that limit or from only a slight preference"]}, "run_times": ["structure search with the learned potential PET-MAD, 2 runs (121 to 124 atoms): 837 to 922 s each on 16 vCPUs (AMD EPYC).", "r²SCAN relaxation of a contact's cell in our DFT code, 2 runs (121 to 124 atoms): 76 to 99 s each on 16 vCPUs (AMD EPYC).", "r²SCAN single point of a contact's cell in our DFT code, 2 runs (121 to 124 atoms): 56 to 139 s each on 32 vCPUs (AMD EPYC, Intel Xeon).", "r²SCAN single point of the bulk semiconductor in our DFT code (4 atoms): 7 s on 16 vCPUs (Intel Xeon).", "r²SCAN single points of the bulk references in our DFT code, 4 runs (2 to 4 atoms): 5 to 8 s each on 8 vCPUs (AMD EPYC).", "r²SCAN single points of the bulk references in our DFT code, 3 runs (1 to 2 atoms): 3 to 5 s each on 16 vCPUs (AMD EPYC)."]}